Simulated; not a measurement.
{"formula": "C34H28S2", "space_group": "P-1", "property": "relaxed structure and formation energy", "method": {"name": "r²SCAN+rVV10", "program": "dft", "known_error": "On molecular and organic crystals with hydrogen in our tests, none with a Hubbard U, it put 14 formation energies 0.1 eV per atom below their measured enthalpies, and made volumes 5% too small, on average. Its competing phases and elements may have used any of our builds. Put on one zero, their energies agreed within 0.13 meV per atom in nine of ten, but about one magnetic run in fifty ended in another state."}, "notes": ["The hull is built from a list of measured and predicted phases of these elements, in the same method. Most of those were relaxed by a learned potential and then loosely by DFT, which in a few left the potential's cell as it was.", "The formation energy leaves out zero-point energy, which matters with so much hydrogen.", "The cohesive energy is relative to free atoms, and not to free molecules.", "An organic compound can lie far above the hull and still keep, since its bonds change only over high barriers.", "The groups are judged by their atoms' distances, and leave out bonds to metals.", "A label such as C1 counts that element's sites, in the structure's order.", "The formation energy is relative to graphite, H₂ molecules and orthorhombic S₈.", "Our list of phases has no other structure of this formula, so none was compared."], "caution": "Some of these results are doubtful; see the notes after them.", "structure": {"cell": {"a": 7.831, "b": 7.938, "c": 10.762, "alpha": 90.43, "beta": 107.9, "gamma": 105.13}, "sites": [["C", "2i", 0.0007, 0.3503, 0.4243], ["C", "2i", 0.0538, 0.3562, 0.1194], ["C", "2i", 0.0839, 0.6712, 0.48], ["C", "2i", 0.0827, 0.2501, 0.0285], ["C", "2i", 0.0851, 0.5222, 0.4024], ["C", "2i", 0.1431, 0.6484, 0.8917], ["C", "2i", 0.1821, 0.581, 0.3122], ["C", "2i", 0.1826, 0.8252, 0.4342], ["C", "2i", 0.2091, 0.4702, 0.2144], ["C", "2i", 0.2307, 0.0088, 0.4558], ["C", "2i", 0.2424, 0.7673, 0.335], ["C", "2i", 0.2607, 0.2544, 0.0272], ["C", "2i", 0.2899, 0.1392, 0.9292], ["C", "2i", 0.3247, 0.089, 0.3736], ["C", "2i", 0.391, 0.4753, 0.2148], ["C", "2i", 0.4127, 0.3684, 0.1212], ["C", "2i", 0.438, 0.4151, 0.6813], ["H", "2i", -0.004, 0.7614, 0.6329], ["H", "2i", 0.0378, 0.8352, 0.0455], ["H", "2i", 0.1513, 0.5223, 0.857], ["H", "2i", 0.1654, 0.0954, 0.843], ["H", "2i", 0.2016, 0.7473, 0.8346], ["H", "2i", 0.1991, 0.0814, 0.5274], ["H", "2i", 0.2323, 0.6799, 0.9939], ["H", "2i", 0.322, 0.0222, 0.9725], ["H", "2i", 0.313, 0.4469, 0.6869], ["H", "2i", 0.3784, 0.2274, 0.3678], ["H", "2i", 0.4076, 0.2074, 0.8977], ["H", "2i", 0.4185, 0.2749, 0.6902], ["H", "2i", 0.4468, 0.4363, 0.5829], ["H", "2i", 0.4474, 0.6265, 0.8778], ["S", "2i", 0.3548, 0.9421, 0.2691]], "relaxed_in": "r²SCAN+rVV10", "before_relaxation": {"source": "a measured one from the Crystallography Open Database", "space_group": "P-1", "cell": {"a": 7.909, "b": 8.086, "c": 10.833, "alpha": 91.72, "beta": 107.23, "gamma": 105.09}, "sites": [["C", "2i", 0.0018, 0.3504, 0.4253], ["C", "2i", 0.0544, 0.3557, 0.1176], ["C", "2i", 0.0813, 0.6686, 0.4802], ["C", "2i", 0.0844, 0.251, 0.0266], ["C", "2i", 0.0847, 0.5197, 0.4029], ["C", "2i", 0.1403, 0.6477, 0.894], ["C", "2i", 0.1778, 0.5749, 0.3136], ["C", "2i", 0.178, 0.8204, 0.433], ["C", "2i", 0.2064, 0.4644, 0.2149], ["C", "2i", 0.2257, 0.0038, 0.4537], ["C", "2i", 0.2349, 0.7613, 0.3352], ["C", "2i", 0.2611, 0.2535, 0.0275], ["C", "2i", 0.2903, 0.141, 0.9266], ["C", "2i", 0.3174, 0.0762, 0.3721], ["C", "2i", 0.3864, 0.4665, 0.218], ["C", "2i", 0.4085, 0.3614, 0.1232], ["C", "2i", 0.4462, 0.4286, 0.6755], ["H", "2i", 0.001, 0.745, 0.625], ["H", "2i", 0.019, 0.824, 0.041], ["H", "2i", 0.147, 0.537, 0.866], ["H", "2i", 0.182, 0.108, 0.845], ["H", "2i", 0.192, 0.729, 0.844], ["H", "2i", 0.201, 0.048, 0.5], ["H", "2i", 0.212, 0.676, 0.98], ["H", "2i", 0.335, 0.051, 0.96], ["H", "2i", 0.344, 0.455, 0.674], ["H", "2i", 0.361, 0.187, 0.367], ["H", "2i", 0.38, 0.19, 0.904], ["H", "2i", 0.433, 0.318, 0.676], ["H", "2i", 0.46, 0.438, 0.597], ["H", "2i", 0.475, 0.636, 0.873], ["S", "2i", 0.3468, 0.9292, 0.2687]]}}, "values": {"formation_energy_eV_per_atom": 0.01, "energy_above_hull_meV_per_atom": 151, "cohesive_energy_eV_per_atom": 5.2, "band_gap_eV": 0.84, "gap_is_direct": false, "least_direct_gap_eV": 0.93, "density_g_per_cm3": 1.36, "volume_Å3_per_atom": 9.56, "magnetic_order": "none", "covalent_groups_of_non_metals_per_formula_unit": {"C34H28S2": 1}, "dimensions_of_bonding": 0, "is_polar": false, "nearest_neighbours_Å": {"C–H": 1.08, "C–C": 1.38, "C–S": 1.72}, "neighbours": {"C1, C4, C10 and C16": "1 H at 1.08 to 1.09 Å and 2 C at 1.38 to 1.41 Å (C–C–C 112 to 122°)", "C2, C3, C5, C7, C8, C9, C12 and C15": "3 C at 1.38 to 1.50 Å", "C6, C13 and C17": "3 H at 1.09 Å and 1 C at 1.50 Å", "C11": "2 C at 1.41 and 1.42 Å (111° apart) and 1 S at 1.72 Å", "C14": "1 H at 1.08 Å, 1 C at 1.38 Å and 1 S at 1.72 Å (C–C–S 113°)", "H1, H2, H3, H4, H5, H6, H7, H8, H9, H10, H11, H12, H13 and H14": "1 C at 1.08 to 1.09 Å", "S": "2 C at 1.72 Å (91° apart)"}, "lowest_mixture_of_other_formulas": [{"formula": "CH4", "space_group": "I-43m", "share_of_atoms": 0.547, "formation_energy_eV_per_atom": -0.258, "structure_is_from": "the Materials Project"}, {"formula": "C", "share_of_atoms": 0.422}, {"formula": "S", "share_of_atoms": 0.031}], "energy_above_that_mixture_meV_per_atom": 151}, "measured": ["The calculation began from the structure of COD 1513692 (Young et al., Chemical science, 2014, doi:10.1039/C3SC53181C)."], "notes_on_the_results": {"notes": ["DFT reaches this structure both by itself and after a learned potential has taken the relaxation's first steps. No distortion of lower symmetry was looked for, except any that an order of spins or orbitals brings, so the crystal may be unstable against one.", "The strongest bonds, judged by their lengths, form separate C₃₄H₂₈S₂ groups, and the shortest contact between those is H–H at 2.19 Å. Between atoms other than H it is C–C at 3.48 Å.", "No moments survive from a start with parallel spins.", "The band gap is indirect, from the zone-boundary point k = (0, 0.5, 0) to the zone-boundary point k = (0.5, 0, 0). The least direct gap lies at the zone-boundary point k = (0.5, 0, 0). Here k is in the reciprocal axes of the conventional cell.", "In our tests on crystals of molecules, so narrow a gap in r²SCAN+rVV10 was typically 25 to 40% narrower than HSE06's, which may itself be too narrow."]}, "run_times": {"relaxation_and_ground_state": ["The learned potential PET-MAD, first guess at the structure, which DFT may not use (64 atoms): 29 s on 4 vCPUs (Intel Xeon).", "r²SCAN+rVV10 single point, 2 runs (64 atoms, 18 k-points, spin-polarised): 20 to 22 s each on 16 vCPUs (Intel Xeon).", "r²SCAN+rVV10 relaxation, 5 runs (64 atoms): from 14 s (18 k-points, 2 steps) to 41 s (75 k-points, 2 steps) on 16 vCPUs (Intel Xeon), summing to 2.5 min.", "r²SCAN+rVV10 single point with band energies, 3 runs (64 atoms, 48 k-points): from 25 s (bands at 30 k-points) to 36 s (bands at 146 k-points) on 16 vCPUs (Intel Xeon), summing to 91 s.", "Together these used 77 vCPU-minutes."]}}